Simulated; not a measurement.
{"formula": "Bi2Te3", "space_group": "C2/m", "property": "point defect", "of": {"defect": "Te on Bi's site", "site": ["Bi", "4i", 0.2319, 0, 0.6937]}, "method": {"name": "DD-RSH-CAM supercell at one k-point, with the atoms held where r²SCAN+rVV10 left them after a search in PBEsol, and corrected for its size", "program": "VASP 6.6.1, with our DFT code for the band gap and the permittivities, and pydefect 0.10.1 for the correction", "known_error": "This sort of defect wasn't checked systematically, but donors' levels deeper than 0.1 eV were 0.4 eV from measured ones on average, and anion vacancies' 0.2 eV."}, "notes": ["Those differ slightly, which adds to the error of any difference between the runs, and can by itself fail a check.", "Charges from +1 to −1 were calculated, in a supercell of 50 atoms whose images lie 10.2 Å apart. There, at one mean-value k-point, away from Γ, VASP relaxed ten defect structures with PBEsol, and then, with r²SCAN+rVV10, the best at each charge that the defect held. A relaxation stops, often at its first step in the second functional, once it is predicted to gain under 4 meV more in the first or 8 meV in the second, and that gain is counted. One that runs out of steps may have up to 50 meV left. The size correction (after Kumagai and Oba) uses a static permittivity of 20 to 104 by axis, from our DFT code's perturbation theory with r²SCAN. That functional gives this crystal a direct gap of only 0.52 eV, so the permittivity is a rough one, from a coarse k-mesh that avoids the points of high symmetry. Of two sites it is on the one that is lowest at a charge of +1, by 0.08 eV in PBEsol. Its other charges were started only there, and on another site its levels may differ.", "A shallow level's depth isn't the hybrid's own, since the model takes its mass and permittivity from the study in r²SCAN.", "The remaining notes are on the crystal's structure and ground state.", "Without spin–orbit coupling, the gap in r²SCAN+rVV10 of a compound of Pb, Bi or Po can be far wider than the real one, as it is in PbTe and Bi₂Te₃.", "With spin–orbit coupling a gap in r²SCAN+rVV10 is usually too narrow, so it needn't be nearer the real one than the gap without."], "caution": "Some of these results are doubtful; see the notes after them.", "structure": {"cell": {"a": 15.743, "b": 4.322, "c": 10.221, "beta": 94.42}, "sites": [["Bi", "4i", 0.0225, 0, 0.2891], ["Bi", "4i", 0.2319, 0, 0.6937], ["Te", "4i", 0.1737, 0, 0.1364], ["Te", "4i", 0.3641, 0, 0.5049], ["Te", "4i", 0.4288, 0, 0.1387]], "relaxed_in": "r²SCAN+rVV10", "starting_structure": "a calculated one from the Materials Cloud three-dimensional crystals database, as copied in the data set Massive Atomic Diversity"}, "values": {"host_band_gap_eV": 0.41, "stable_charges": [1, 0], "transition_levels": [{"charges": "+1/0", "above_valence_band_eV": 0.41, "below_conduction_band_eV": 0.0, "kind": "shallow donor"}]}, "ground_state": {"method": "r²SCAN+rVV10", "program": "our DFT code", "energy_above_hull_meV_per_atom": 66, "magnetic_order": "none"}, "notes_on_the_results": {"notes": ["VASP then ran DD-RSH-CAM on three of the defect's structures and on the perfect cell, with the atoms held. Those are the states that were stable in r²SCAN or might become so, and the hybrid hasn't tested any other charge. The valence-band top is the perfect cell's highest level, moved by r²SCAN's step from its k-point to the true top, and the gap of 0.4 eV is DD-RSH-CAM's by our DFT code. Spin–orbit coupling is left out, and may narrow that gap by up to about 1 eV. DD-RSH-CAM's share of exact exchange falls from 100% at short range to 4% at long range, which is the inverse of the crystal's electronic permittivity, and is half way between at 0.4 Å.", "As the Fermi level rises through the gap, the defect's charge goes from +1 to 0. (+1/0) is shallow: no deeper state of its electron was found, and a hydrogen-like model with a calculated band mass of 0.15 free-electron masses binds it by under 0.01 eV. No negative state was found to be stable in the gap (though the crossing (+1/−1) lies only 0.10 eV inside the conduction band).", "Counting from the valence-band top, the study from r²SCAN+rVV10's energies, in HSE06's gap of 0.5 eV, has (+1/0) shallow, under 0.01 eV from the conduction-band bottom by a hydrogen-like model.", "At a charge of +1, it has 5 Te at 2.93 to 3.15 Å, where Bi had 5 Te at 2.95 to 3.26 Å, and lies 0.4 Å off the site, and one Te atom has moved 0.7 Å away from the defect's site.", "At a charge of −1 at least one starting structure didn't settle, or rearranged the whole cell, and is left out.", "Places off the site weren't searched at a charge of +1, and so small an ion may lie lower at one. Only the nearest neighbours are listed, so longer bonds may be left out.", "The remaining notes are on the crystal's structure and ground state.", "The crystal lies 66 meV per atom above another structure of this formula, a measured one (COD 9012064) in space group R-3m."]}, "run_times": {"this_property": ["Our DFT code, r²SCAN DFPT permittivity and Born charges with their ground state (10 atoms, 120 k-points, further k-points of its own for the field's response): 3.1 min on 16 vCPUs (AMD EPYC).", "Our DFT code, RPA@r²SCAN dielectric matrix at one q-point with its ground state (10 atoms, 3 k-points, 1,446 empty bands, 150 eV screening cutoff): 52 s on 16 vCPUs (AMD EPYC).", "Our DFT code, DD-RSH-CAM single point (10 atoms, 60 k-points): 3.7 min on 16 vCPUs (AMD EPYC).", "Our DFT code, DD-RSH-CAM's screened stand-in single point with band energies (10 atoms, 60 k-points, bands at 7 k-points): 6.4 min on 16 vCPUs (AMD EPYC).", "Our DFT code, r²SCAN single point, 2 runs (10 atoms): 9 s (36 k-points) and 16 s (120 k-points) on 4 vCPUs (AMD EPYC).", "Our DFT code, r²SCAN single point with band energies, 3 runs (10 atoms, 81 k-points): from 9 s (bands at 47 k-points) to 14 s (bands at 132 k-points) on 16 vCPUs, summing to 35 s.", "Our DFT code, r²SCAN single point with band energies, 2 runs (10 atoms): 14 s (60 k-points, bands at 4 k-points) and 16 s (81 k-points, bands at 20 k-points) on 4 vCPUs (AMD EPYC).", "Our DFT code, HSE06 single point with band energies (10 atoms, 60 k-points, bands at 8 k-points): 5.0 min on 16 vCPUs (Intel Xeon).", "Our DFT code, r²SCAN DFPT permittivity and Born charges with their ground state (10 atoms, 30 k-points): 2.4 min on 16 vCPUs (AMD EPYC).", "Our DFT code, r²SCAN DFPT Γ-point phonons with their ground state (10 atoms, 30 k-points): 7.5 min on 16 vCPUs (AMD EPYC).", "pydefect, finite-size charge corrections, 11 runs: 2 to 3 s each on 4 vCPUs, summing to 29 s.", "Its runs, timed or not, include those on the perfect crystal, and the semilocal search for the defect's structures."]}}